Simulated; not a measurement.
{"formula": "CaRhAuGa2", "space_group": "P4/nmm", "property": "Mössbauer parameters", "of": {"nucleus": "197Au"}, "method": {"name": "r²SCAN", "program": "dft", "known_error": "Those of linear gold(I) were 11 to 38% too small, and those of square-planar gold(III) up to 1.9 mm/s off, most of all where the measured one is near zero."}, "notes": ["Spin–orbit coupling is left out, which can move the gradients at and beside Au. In our tests it moved some heavy elements' by next to nothing, and Bi's in Bi₂Se₃ by over half.", "The line was fitted to shifts from −1.47 to +2.45 mm/s, so one outside that range may be further off."], "values": {"sites": {"Au": {"isomer_shift_mm_per_s": null, "quadrupole_splitting_mm_per_s": 1.48, "Vzz_1e21_V_per_m2": 14.0, "asymmetry": 0, "Vzz_axis": "along c"}}}, "structure": {"origin_choice": 2, "cell": {"a": 4.453, "c": 9.72}, "sites": [["Ca", "2c", 0.25, 0.25, 0.251], ["Rh", "2c", 0.25, 0.25, 0.6117], ["Au", "2a", 0.75, 0.25, 0], ["Ga", "2b", 0.75, 0.25, 0.5], ["Ga", "2c", 0.25, 0.25, 0.8587]], "relaxed_in": "r²SCAN", "starting_structure": "a calculated one from the Open Quantum Materials Database"}, "ground_state": {"method": "r²SCAN", "program": "dft", "energy_above_hull_meV_per_atom": 95, "magnetic_order": "none"}, "notes_on_the_results": {"notes": ["The parameters are for atoms at rest. Velocities are for the γ ray of 77.3 keV. The splitting has the sign of eQVzz, for the ground level's tabulated quadrupole moment Q of +547 mb (Stone, IAEA, INDC(NDS)-0833, 2021).", "At Au the isomer shift comes out as +3.92 mm/s.", "By Löwdin's projections in the DFT code, Au's d orbitals hold 9.62 electrons, and dxy + dx²−y² − (dxz + dyz)/2 − dz² is 0.00, with z along the axis of Vzz. These counts move charge from anions to cations, so they compare only between sites with like neighbours, and to about 0.03 electron. A positive imbalance makes Vzz more positive, but uneven p orbitals, which aren't counted, often outweigh it.", "The isomer shift is against a source in Pt, from the density at the nucleus by a straight line that is fitted to the measured shifts of 12 sites. It misses those by nearly a fifth of their range, so the shift isn't given as a value."]}, "run_times": {"this_property": ["r²SCAN single point with electric field gradients (10 atoms, 1,944 k-points): 45 s on 4 vCPUs (Intel Xeon).", "r²SCAN single point with electric field gradients on a coarser k-mesh as a check (10 atoms, 968 k-points): 35 s on 4 vCPUs (Intel Xeon).", "r²SCAN single point (10 atoms, 486 k-points): 46 s on 4 vCPUs (Intel Xeon).", "Together these used 8.4 vCPU-minutes."]}}